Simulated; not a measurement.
{"formula": "Ba2Mo3O10", "space_group": "C2/m", "property": "dielectric response", "method": {"name": "r²SCAN+U (U = 2.7 eV on Mo) finite displacements for the vibrations and the Born charges, by forces and Berry phases, and HSE06 perturbation theory for the electronic permittivity, at 0 K, in its magnetic order and averaged over that order's domains", "program": "dft", "known_error": "In our tests of this method on magnetic insulators in which HSE06 gave a value, most of them with a U, the electronic permittivity was typically 5% from the measured one (12 crystals, whose mean errors reached 10%), and the static one typically 7% (15, many measured at room temperature, whose mean errors reached 21%), but no tested crystal had a moment on a 4d or 5d metal."}, "notes": ["Perturbation theory here doesn't take r²SCAN with spin, so the electronic permittivity is HSE06's, on the same structure.", "The indices and the reflectance, at normal incidence, hold well below the gap and above the vibrations, and the polarisability is by Clausius and Mossotti's relation. A single permittivity is a mean over directions, and the single index and the reflectance follow from the mean electronic permittivity. The principal indices are listed lowest first, and the birefringence is their spread.", "Tensors have x along a and y in the plane of a and b, and a Born tensor is that of the atom at its site's listed position, with a row for each direction of the field. An element's sites are numbered in the structure's order.", "The listed frequencies are harmonic, at Γ and transverse, with each degenerate set given once. Stability away from Γ wasn't calculated.", "The remaining notes are on the crystal's structure and ground state.", "The gap in r²SCAN+U may be too narrow, but a U on Mo or W can also open a gap in a crystal that is really a metal.", "r²SCAN+U can choose the wrong magnetic order, or give one to a crystal that really has none.", "A U can give moments to a compound with one d electron that really has none, as it does the metal SrVO₃, and VO₂, whose ions really pair."], "caution": "Some of these results are doubtful; see the notes after them.", "values": {"static_permittivity": 40.7, "electronic_permittivity": 5.7, "ionic_permittivity": 35.0, "refractive_index": 2.39, "principal_refractive_indices": [2.199, 2.392, 2.558], "birefringence": 0.36, "reflectance_below_the_gap": 0.168, "electronic_polarisability_Å3_per_formula_unit": 29.7, "static_permittivity_tensor": [[40.8, 0, 15.4], [0, 31.9, 0], [15.4, 0, 49.2]], "electronic_permittivity_tensor": [[6.54, 0, 0.07], [0, 5.72, 0], [0.07, 0, 4.84]], "born_charges_e": [{"site": "Ba1", "mean": 2.89, "tensor": [[2.55, 0, -0.04], [0, 3.42, 0], [0.1, 0, 2.7]]}, {"site": "Ba2", "mean": 3.18, "tensor": [[3.65, 0, 0.36], [0, 2.82, 0], [-0.04, 0, 3.07]]}, {"site": "Mo1", "mean": 6.0, "tensor": [[7.3, 0, -0.05], [0, 6.62, 0], [-0.23, 0, 4.09]]}, {"site": "Mo2", "mean": 6.88, "tensor": [[7.41, 0, 0.4], [0, 6.28, 0], [0.44, 0, 6.94]]}, {"site": "Mo3", "mean": 6.57, "tensor": [[6.31, 0, 0.08], [0, 4.85, 0], [0.56, 0, 8.55]]}, {"site": "O1", "mean": -3.09, "tensor": [[-3.91, 2.82, 0.08], [2.27, -4.1, -0.17], [-0.31, 0.31, -1.24]]}, {"site": "O2", "mean": -2.49, "tensor": [[-3.45, 0, 0.23], [0, -2.3, 0], [-0.02, 0, -1.72]]}, {"site": "O3", "mean": -2.35, "tensor": [[-1.37, 0, 0.25], [0, -3.94, 0], [0.15, 0, -1.73]]}, {"site": "O4", "mean": -2.42, "tensor": [[-1.86, 0, -0.18], [0, -1.65, 0], [-0.18, 0, -3.74]]}, {"site": "O5", "mean": -2.91, "tensor": [[-1.68, 0, -0.74], [0, -1.44, 0], [-0.35, 0, -5.62]]}, {"site": "O6", "mean": -2.73, "tensor": [[-0.82, 0, 0.41], [0, -2.07, 0], [-0.16, 0, -5.3]]}, {"site": "O7", "mean": -2.56, "tensor": [[-4.76, -0.47, -0.19], [-1.09, -1.7, -0.05], [0.08, 0.08, -1.2]]}, {"site": "O8", "mean": -2.21, "tensor": [[-2.3, 1.26, -0.21], [1.17, -2.53, 0.22], [-0.06, 0.19, -1.8]]}], "infrared_active_frequencies_cm-1": [57, 64, 71, 91, 91, 94, 94, 112, 122, 125, 142, 162, 185, 196, 217, 218, 222, 233, 249, 270, 289, 301, 315, 319, 347, 359, 395, 402, 402, 417, 422, 426, 433, 513, 562, 569, 600, 619, 638, 702, 728, 768, 782, 825, 853], "permittivity_that_each_adds": [3.16, 5.73, 1.63, 0.07, 0.36, 2.66, 0.73, 0.95, 0.84, 3.7, 1.98, 3.7, 1.11, 0.0, 1.46, 0.04, 0.21, 0.15, 1.32, 0.29, 0.63, 0.09, 0.14, 0.24, 0.29, 0.67, 0.04, 0.08, 0.0, 0.04, 0.15, 0.06, 0.01, 0.18, 0.33, 0.66, 0.67, 0.01, 0.12, 0.19, 0.08, 0.16, 0.0, 0.01, 0.03], "other_optical_frequencies_cm-1": [42, 71, 80, 81, 91, 114, 116, 140, 147, 151, 160, 185, 194, 203, 220, 236, 240, 251, 255, 259, 278, 293, 312, 317, 346, 347, 373, 381, 403, 426, 435, 506, 511, 564, 601, 614, 650, 688, 760, 804, 835, 874], "highest_polar_longitudinal_frequency_cm-1": 868}, "structure": {"cell": {"a": 18.464, "b": 6.118, "c": 7.851, "beta": 113.03}, "sites": [["Ba", "4i", 0.1088, 0, 0.7203], ["Ba", "4i", 0.2106, 0, 0.3123], ["Mo", "4g", 0, 0.2384, 0], ["Mo", "4i", 0.3161, 0, 0.9856], ["Mo", "4i", 0.4215, 0, 0.5423], ["O", "4e", 0.25, 0.25, 0], ["O", "4h", 0, 0.2992, 0.5], ["O", "4i", 0.024, 0, 0.1807], ["O", "4i", 0.2735, 0, 0.7375], ["O", "4i", 0.3681, 0, 0.2473], ["O", "4i", 0.473, 0, 0.8014], ["O", "8j", 0.1027, 0.2672, 0.0194], ["O", "8j", 0.1427, 0.2744, 0.4819]], "relaxed_in": "r²SCAN+U (U = 2.7 eV on Mo)", "starting_structure": "a calculated one from the Alexandria database"}, "ground_state": {"method": "r²SCAN+U", "program": "dft", "energy_above_hull_meV_per_atom": 90, "magnetic_order": "antiferromagnetic"}, "notes_on_the_results": {"notes": ["Of the 35.0 that the ions add to the mean permittivity, 5.73 comes from the vibration at 64 cm⁻¹ (kinetic energy 63% Ba, 20% O and 17% Mo), 3.70 from that at 162 cm⁻¹ (66% O and 30% Mo) and 3.70 from that at 125 cm⁻¹ (39% O, 38% Mo and 23% Ba). The lowest vibration that adds 0.1 or more is at 57 cm⁻¹ (54% Ba and 40% O), and adds 3.16. The polar vibrations' mean frequency, weighted by what each adds and taken over inverse squares, is 95 cm⁻¹.", "The lowest optical vibration's kinetic energy is 54% Ba, 35% Mo and 11% O, and the highest one's 92% O.", "Where the gap without exact exchange is narrow or closed, as it is here, HSE06's electronic permittivity can be far off.", "The structure's symmetry forbids piezoelectricity.", "For comparison, the crystal was relaxed again and calculated wholly in PBEsol, with a U of 4.38 eV on Mo. Its volume there is 2.0% smaller. Its gap on the k-mesh is then 1.15 eV. That gives a mean electronic permittivity of 6.26 and a static one of 56.2, with the lowest vibration at 41 cm⁻¹. That relaxation, and any run in PBEsol with phonons or Berry phases, count in this record's times, but not in its values.", "The remaining notes are on the crystal's structure and ground state.", "A U works against bonds between atoms of Mo or W, and favours moments in their place. In this crystal, atoms of Mo or W have moments, and their polyhedra share edges or faces. Not all such neighbours really bond. But if these do, their moments, their couplings and the gap may be false, and a form with shorter bonds may be more stable. An oxide may also seem much more stable than it is: of 36 with such moments, the U lowered the energy above the hull in 28, and by over 100 meV per atom in 11."]}, "run_times": {"this_property": ["r²SCAN+U finite-difference Γ-point phonons with their ground state (30 atoms, 72 k-points, spin-polarised): 82 min on 16 vCPUs (AMD EPYC).", "r²SCAN+U single point with Berry-phase polarisation, 91 runs (30 atoms, 120 k-points, spin-polarised): 56 s to 3.0 min each on 16 vCPUs, summing to 2.2 h.", "HSE06 single point (30 atoms, 36 k-points, spin-polarised): 44 min on 16 vCPUs (AMD EPYC).", "HSE06 DFPT permittivity and Born charges with their ground state (30 atoms, 36 k-points, further k-points of its own for the field's response, spin-polarised): 41 min on 32 vCPUs (Intel Xeon).", "PBEsol+U single point, 3 runs (30 atoms, spin-polarised): from 15 s (36 k-points) to 2.5 min (96 k-points) on 16 vCPUs, summing to 3.2 min.", "PBEsol+U search for the lowest filling of the orbitals (30 atoms, 8 k-points, spin-polarised, light settings): 3.0 min on 4 vCPUs (Intel Xeon).", "PBEsol+U relaxation (30 atoms, 36 k-points, spin-polarised, 9 steps): 63 s on 16 vCPUs (Intel Xeon).", "PBEsol+U single point with band energies, 3 runs (30 atoms, 96 k-points, spin-polarised): from 61 s (bands at 15 k-points) to 1.8 min (bands at 146 k-points) on 16 vCPUs, summing to 3.8 min.", "PBEsol+U DFPT Γ-point phonons, permittivity and Born charges with their ground state (30 atoms, 80 k-points, further k-points of its own for the field's response, spin-polarised): 32 min on 16 vCPUs (Intel Xeon).", "PBEsol+U DFPT Γ-point phonons with their ground state (30 atoms, 240 k-points, spin-polarised): 52 min on 16 vCPUs (AMD EPYC).", "Together these used 116 vCPU-hours."]}}